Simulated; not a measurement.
{"formula": "MgO", "space_group": "Fm-3m", "property": "the gap in a hybrid whose exact exchange follows the crystal's screening at every distance", "method": {"name": "a range-separated dielectric-dependent hybrid, starting from the crystal as relaxed in r²SCAN", "program": "dft", "run_in": "DD-RSH-CAM", "in_general": "DD-RSH-CAM (Chen et al., 2018, Phys. Rev. Materials 2, 073803) has full exact exchange at short range, and at long range a share 1/ε∞, by r²SCAN. Elements beyond Ni bring spin–orbit coupling, except beside some lanthanides. Zero-point motion is omitted. On 37 semiconductors without O or Cu, at measured cells, its mean error was 0.16 eV, and plain HSE06's 0.22. Many oxides' gaps are 0.5 to 1 eV too wide. The DFT code gives the permittivity, the screening and the levels. Our own scripts fit the range, and find the band edges, taking levels between the k-mesh's points from a like hybrid of shorter range."}, "notes": ["The DFT code calculated the crystal as relaxed in r²SCAN, with no atom moved, and made its orbitals self-consistent in the dielectric-dependent hybrid DD-RSH-CAM. Here its share of exact exchange falls from 100% at short range to 33.4% at long range, and the rest is PBE's. The share is half way down when two electrons are 0.33 Å apart.", "The share at long range is the inverse of the electronic permittivity, which by perturbation theory in r²SCAN is 3.00."], "values": {"band_gap_by_DD-RSH-CAM_in_eV": 8.57, "excess_of_the_least_direct_gap_over_the_band_gap_by_DD-RSH-CAM_in_eV": 0, "electronic_permittivity_by_r²SCAN": 3.0, "inverse_range_of_the_screening_in_Å⁻¹": 1.45}, "structure": {"cell": {"a": 4.204}, "sites": [["Mg", "4a", 0, 0, 0], ["O", "4b", 0.5, 0.5, 0.5]], "relaxed_in": "r²SCAN", "starting_structure": "a measured one from the Crystallography Open Database"}, "notes_on_the_results": {"notes": ["The inverse range, μ = 1.45 Å⁻¹, is fitted to the screening, as calculated at 64 wavevectors in the random-phase approximation on r²SCAN's bands.", "Band gap in DD-RSH-CAM, without spin–orbit coupling: 8.57 eV, direct, at Γ."]}, "run_times": {"this_calculation": ["r²SCAN DFPT permittivity and Born charges with their ground state (2 atoms, 8×8×8 k-mesh, 8×8×8 k-mesh for the field's response in a reduced basis): 8 s on 4 vCPUs (Intel Xeon).", "RPA@r²SCAN dielectric matrix at one q-point with its ground state (2 atoms, 3×3×3 k-mesh, 167 empty bands, 150 eV screening cutoff): 1 s on 4 vCPUs (Intel Xeon).", "DD-RSH-CAM single point (2 atoms, 7×7×7 k-mesh): 3 s on 16 vCPUs (Intel Xeon).", "Together these used 84 vCPU-seconds."]}}